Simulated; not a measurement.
{"formula": "SrLaMg2Ru", "space_group": "P4/mmm", "property": "relaxed structure and formation energy", "method": {"name": "r²SCAN", "program": "dft", "known_error": "On alloys and other crystals with few anions or none in our tests, it missed measured formation enthalpies by 0.05 eV per atom and volumes by 1.5% on average. Its competing phases and elements may have used any of our builds. Put on one zero, their energies agreed within 0.13 meV per atom in nine of ten, but about one magnetic run in fifty ended in another state."}, "notes": ["A learned potential took the relaxation's first steps, and DFT finished it. No distortion of lower symmetry was looked for, except any that an order of spins or orbitals brings, so the crystal may be unstable against one.", "The hull is built from a list of measured and predicted phases of these elements, in the same method. Most of those were relaxed by a learned potential and then loosely by DFT, which in a few left the potential's cell as it was.", "In our tests the cohesive energies of 22 transition metals missed by 0.4 eV per atom on average, and a compound carries its elements' errors in proportion.", "The states at the Fermi level are averaged over about 0.1 eV.", "Our list of phases has no other structure of this formula, so none was compared."], "values": {"formation_energy_eV_per_atom": -0.109, "energy_above_hull_meV_per_atom": 68, "cohesive_energy_eV_per_atom": 3.2, "band_gap_eV": 0.0, "states_at_fermi_level_per_eV_per_atom": 0.71, "unenhanced_sommerfeld_coefficient_mJ_per_K2_per_mol_of_atoms": 1.68, "density_g_per_cm3": 4.24, "volume_Å3_per_atom": 29.47, "magnetic_order": "none", "dimensions_of_bonding": 3, "is_polar": false, "nearest_neighbours_Å": {"La–Ru": 2.54, "Mg–Ru": 2.69, "Sr–Mg": 3.7}, "neighbours": {"Sr": "8 Mg at 3.70 Å and 4 La at 3.81 Å [cuboctahedron]", "La": "2 Ru at 2.54 Å (180° apart), 8 Mg at 3.70 Å and 4 Sr at 3.81 Å", "Mg": "2 Ru at 2.69 Å (180° apart), 4 Sr at 3.70 Å and 4 La at 3.70 Å", "Ru": "2 La at 2.54 Å and 4 Mg at 2.69 Å"}, "shortest_distances_of_other_pairs_Å": {"Mg–Mg": 3.81}, "lowest_mixture_of_other_formulas": [{"formula": "LaMgRu", "space_group": "Cmce", "share_of_atoms": 0.6, "formation_energy_eV_per_atom": -0.239, "structure_is_from": "OQMD"}, {"formula": "SrMg2", "space_group": "P6_3/mmc", "share_of_atoms": 0.3, "formation_energy_eV_per_atom": -0.111, "structure_is_from": "the Materials Project"}, {"formula": "Sr", "share_of_atoms": 0.1}], "energy_above_that_mixture_meV_per_atom": 68}, "structure": {"cell": {"a": 5.388, "c": 5.075}, "sites": [["Sr", "1a", 0, 0, 0], ["La", "1c", 0.5, 0.5, 0], ["Mg", "2e", 0, 0.5, 0.5], ["Ru", "1d", 0.5, 0.5, 0.5]], "relaxed_in": "r²SCAN", "before_relaxation": {"source": "a calculated one from the Alexandria database", "space_group": "P4/mmm", "cell": {"a": 5.392, "c": 5.137}, "sites": [["Sr", "1a", 0, 0, 0], ["La", "1c", 0.5, 0.5, 0], ["Mg", "2e", 0, 0.5, 0.5], ["Ru", "1d", 0.5, 0.5, 0.5]]}}, "notes_on_the_results": {"notes": ["The formation energy is relative to fcc Sr (ferromagnetic in r²SCAN, unlike the real metal; the moments lower that metal by about 8 meV per Sr atom), double hcp La, hcp Mg and hcp Ru.", "No lower state came from starting with parallel or opposed spins."]}, "run_times": {"relaxation_and_ground_state": ["The learned potential PET-MAD, first guess at the structure, which DFT may not use (5 atoms): 15 s on 4 vCPUs (AMD EPYC).", "r²SCAN single point, 11 runs: from 7 s (5 atoms, 250 k-points, light settings) to 37 s (10 atoms, 128 k-points, spin-polarised, light settings) on 4 vCPUs (Intel Xeon), summing to 3.0 min.", "r²SCAN relaxation, 2 runs (5 atoms, 4 steps): 18 s (250 k-points) and 22 s (588 k-points) on 4 vCPUs (Intel Xeon).", "r²SCAN single point with band energies (5 atoms, 288 k-points, bands at 153 k-points): 40 s on 4 vCPUs (Intel Xeon).", "Together these used 19 vCPU-minutes."]}}